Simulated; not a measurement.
{"formula": "Sn2O3", "space_group": "R-3", "property": "Seebeck coefficient against doping and temperature", "of": {"carriers": "holes"}, "method": {"name": "Boltzmann equation at a constant relaxation time, on HSE06's bands with spin–orbit coupling, as our own script fitted them to its levels and r²SCAN's", "program": "The DFT code and BoltzTraP2 26.3.1", "known_error": "In our only tests with gaps over 1 eV in r²SCAN, on three oxides and TiCoSb, whose gaps reach 2.2 eV, it fell short of all 14 measured coefficients, typically by a third."}, "notes": ["BoltzTraP2 interpolated the bands from 475 k-points that symmetry leaves distinct, and misses further points near the edges by about 1 meV.", "Each mass is that of one parabolic band with as many holes and the same conductivity or Seebeck coefficient.", "The values without an axis are for grains of all orientations side by side.", "While one sign of carrier conducts, the coefficient depends on how the relaxation time changes with energy, and not on its length. The second set of values has scattering in proportion to the density of states, which in doped crystals missed measurements by more, nearly always falling short, and sometimes had the wrong sign.", "Doping only moves the Fermi level in the static crystal's bands, which is crude at 10²¹ per cm³. Phonon drag and polarons are left out, and whether the crystal can be so doped or so heated isn't calculated.", "The remaining notes are on the crystal's structure and ground state.", "The gap in r²SCAN+rVV10 is typically 20 to 30% too narrow, by our tests."], "caution": "The crystal's structure or ground state is in some doubt; see the notes after the results.", "structure": {"cell": {"a": 5.314, "c": 20.602}, "sites": [["Sn", "6c", 0, 0, 0.1072], ["Sn", "6c", 0, 0, 0.3331], ["O", "18f", 0.0009, 0.3472, 0.0541]], "relaxed_in": "r²SCAN+rVV10", "starting_structure": "a calculated one from the Open Quantum Materials Database"}, "values": {"net_doping_per_cm3": [1e+18, 1e+19, 1e+20, 1e+21], "seebeck_coefficient_microvolt_per_K": {"300 K": [438, 245, 88, 30], "600 K": [532, 335, 156, 65], "900 K": [594, 396, 211, 97]}, "seebeck_coefficient_with_scattering_by_density_of_states_microvolt_per_K": {"300 K": [386, 197, 54, -10], "600 K": [475, 280, 104, -6], "900 K": [527, 330, 143, 7]}, "seebeck_coefficient_by_axis_microvolt_per_K": {"a": {"300 K": [439, 246, 90, 31], "600 K": [534, 337, 158, 67], "900 K": [596, 399, 213, 99]}, "c": {"300 K": [437, 244, 87, 29], "600 K": [530, 333, 154, 63], "900 K": [591, 394, 208, 94]}}, "conductivity_over_relaxation_time_1e18_per_ohm_m_s": {"300 K": [0.043, 0.43, 4.0, 28], "600 K": [0.041, 0.4, 3.8, 28], "900 K": [0.037, 0.37, 3.6, 27]}, "conductivity_over_relaxation_time_by_axis_1e18_per_ohm_m_s": {"a": {"300 K": [0.034, 0.34, 3.2, 23], "600 K": [0.032, 0.32, 3.0, 23], "900 K": [0.03, 0.3, 2.8, 22]}, "c": {"300 K": [0.063, 0.62, 5.7, 39], "600 K": [0.058, 0.58, 5.4, 38], "900 K": [0.053, 0.53, 5.0, 37]}}, "fermi_level_below_the_valence_band_top_eV": {"300 K": [-0.07, 0.0, 0.11, 0.43], "600 K": [-0.19, -0.07, 0.09, 0.41], "900 K": [-0.34, -0.16, 0.05, 0.38]}, "conductivity_mass_in_electron_masses": {"300 K": [0.65, 0.65, 0.7, 0.99], "600 K": [0.7, 0.7, 0.74, 1.0], "900 K": [0.75, 0.76, 0.79, 1.0]}, "seebeck_mass_in_electron_masses": {"300 K": [0.65, 0.65, 0.67, 1.0], "600 K": [0.67, 0.68, 0.7, 1.1], "900 K": [0.72, 0.73, 0.76, 1.2]}, "highest_power_factor_over_relaxation_time_1e10_W_per_m_K2_s": {"300 K": 3.4, "600 K": 12, "900 K": 26}, "doping_at_that_power_factor_per_cm3": {"300 K": 4e+19, "600 K": 1e+21, "900 K": 1e+21}, "seebeck_coefficient_at_that_power_factor_microvolt_per_K": {"300 K": 137, "600 K": 65, "900 K": 97}, "with_a_coefficient_of_at_least_100_microvolt_per_K": {"highest_power_factor_over_relaxation_time_1e10_W_per_m_K2_s": {"600 K": 9.5, "900 K": 24}, "doping_at_that_power_factor_per_cm3": {"600 K": 2e+20, "900 K": 9e+20}, "seebeck_coefficient_at_that_power_factor_microvolt_per_K": {"600 K": 129, "900 K": 101}}, "gap_of_these_bands_eV": 3.2}, "ground_state": {"method": "r²SCAN+rVV10", "program": "dft", "energy_above_hull_meV_per_atom": 85, "magnetic_order": "none"}, "notes_on_the_results": {"notes": ["The bands are r²SCAN's, corrected by a fit to HSE06's own levels at 44 k-points. Near the edges the fit misses a point that is left out of it by about 1 meV, on average.", "The bands have a gap of 3.20 eV, against a gap of 2.72 eV in r²SCAN with spin–orbit coupling.", "Within 0.3 eV of their top, the valence bands have maxima at Γ (one valley).", "The highest power factor is sought among the dopings of 10¹⁷ to 10²¹ per cm³ that give the coefficient the carriers' own sign, and leave the Fermi level within 0.5 eV of the gap. At 600 and 900 K it is still rising at one of those limits. At 600 and 900 K its coefficient is under 100 μV/K in size, so the carriers' own conduction of heat would leave a poor thermoelectric.", "The remaining notes are on the crystal's structure and ground state.", "Only estimates put some other structures of this formula higher, so one may still be lower. They rest partly on a stored DFT result in the DFT code's r²SCAN, shifted by a fit to the scale of the DFT code's r²SCAN+rVV10, and partly on a structure that a learned potential relaxed, and DFT didn't."]}, "run_times": {"this_property": ["r²SCAN single point, 2 runs (10 atoms): 5 s (81 k-points) and 8 s (245 k-points) on 4 vCPUs (Intel Xeon).", "r²SCAN single point with band energies, 3 runs (10 atoms, 81 k-points): from 7 s (bands at 33 k-points) to 9 s (bands at 69 k-points) on 4 vCPUs (AMD EPYC), summing to 23 s.", "r²SCAN+SOC single point with band energies, 6 runs (10 atoms, 81 k-points): from 6 s (bands at 5 k-points) to 28 s (bands at 138 k-points) on 16 vCPUs (AMD EPYC), summing to 1.7 min.", "Gaussian-process model of a hybrid's correction to the bands, 3 runs: 1 s each on 4 vCPUs (Intel Xeon), summing to 3 s.", "HSE06+SOC single point with band energies, 2 runs (10 atoms, 25 k-points, light settings): 79 s (bands at 17 k-points) and 94 s (bands at 22 k-points) on 16 vCPUs (AMD EPYC).", "BoltzTraP2, band interpolation and Boltzmann transport (10 atoms, 3 bands, 475 irreducible k-points): 5 s on 4 vCPUs (Intel Xeon).", "BoltzTraP2, band interpolation and search for valleys (10 atoms, 3 bands, 475 irreducible k-points): 4 s on 4 vCPUs (Intel Xeon).", "Together these used 77 vCPU-minutes."]}}